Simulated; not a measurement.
{"formula": "KIn2PuI6", "space_group": "R3", "property": "relaxed structure and formation energy", "method": {"name": "r²SCAN+U (U = 1 eV on Pu)", "program": "dft", "known_error": "On 18 oxides and halides of Np and Pu in our tests, each left out of the fit of its elements' energies, it missed measured formation enthalpies by 0.04 eV per atom on average, but, partly against estimated enthalpies, it put some halides 0.05 to 0.27 too low."}, "notes": ["A learned potential took the relaxation's first steps, and DFT finished it. No distortion of lower symmetry was looked for, except any that an order of spins or orbitals brings, so the crystal may be unstable against one.", "The values with spin–orbit coupling rest on a further run, with no atom moved and the spins started along c. All the others leave it out.", "The hull is built from a list of measured and predicted phases of these elements, in the same method. Most of those were relaxed by a learned potential and then loosely by DFT, which in a few left the potential's cell as it was.", "The energies of the metals with a U, and of O₂, F₂ and Cl₂, each have a shift that is fitted to measured formation enthalpies.", "The density takes Pu's mass number as 244.", "A label such as In1 counts that element's sites, in the structure's order.", "The formation energy is relative to bcc K, tetragonal In, Pu's fitted energy and solid I₂.", "Our list of phases has no other structure of this formula, so none was compared.", "The moments on plutonium are the spins alone, without the orbital moment, which opposes the spin and is usually as large or larger. The real moments on plutonium, and their order, may be quite different, or they may vanish. With five 5f electrons plutonium's real moment is about 1 μB at most, and with six it is zero, so a larger spin here doesn't mean a larger real moment.", "Plutonium has no stable isotope, so this crystal is radioactive.", "The formation energy isn't corrected for spin–orbit coupling.", "In our tests on NpO₂ and PuO₂, the gap in r²SCAN+U was 0.9 to 1.4 eV too narrow (against the measured gaps in McCleskey et al., J. Appl. Phys. 113, 013515, 2013).", "r²SCAN+U can choose the wrong magnetic order, or give one to a crystal that really has none."], "caution": "Some of these results are doubtful; see the notes after them.", "structure": {"cell": {"a": 8.652, "c": 22.174}, "sites": [["K", "3a", 0, 0, 0], ["In", "3a", 0, 0, 0.1977], ["In", "3a", 0, 0, 0.7086], ["Pu", "3a", 0, 0, 0.5103], ["I", "9b", 0.0568, 0.3444, 0.1012], ["I", "9b", 0.0512, 0.6667, 0.2659]], "relaxed_in": "r²SCAN+U (U = 1 eV on Pu)", "before_relaxation": {"source": "a calculated one from the Alexandria database", "space_group": "R3", "cell": {"a": 8.608, "c": 22.725}, "sites": [["K", "3a", 0, 0, 0], ["In", "3a", 0, 0, 0.195], ["In", "3a", 0, 0, 0.7063], ["Pu", "3a", 0, 0, 0.5108], ["I", "9b", 0.0532, 0.3478, 0.1025], ["I", "9b", 0.0541, 0.6733, 0.2644]]}}, "values": {"formation_energy_eV_per_atom": -1.132, "energy_above_hull_meV_per_atom": 29, "band_gap_eV": 1.07, "gap_is_direct": false, "least_direct_gap_eV": 1.11, "density_g_per_cm3": 4.42, "volume_Å3_per_atom": 47.92, "magnetic_order": "ferromagnetic", "kind_of_order_is_decided_in_this_method": false, "net_moment_μB_per_formula_unit": 5.0, "band_gap_with_spin_orbit_eV": 1.24, "dimensions_of_bonding": 3, "is_polar": true, "nearest_neighbours_Å": {"Pu–I": 3.11, "In–I": 3.44, "K–I": 3.47}, "neighbours": {"K": "6 I (3 at 3.47 and 3 at 3.56 Å) [KI₆ octahedron, angles 84 to 103°]", "In1": "6 I (3 at 3.48 and 3 at 3.50 Å) [InI₆ octahedron, angles 76 to 102°]", "In2": "6 I (3 at 3.44 and 3 at 3.58 Å) [InI₆ octahedron, angles 76 to 107°]", "Pu": "6 I (3 at 3.11 and 3 at 3.14 Å) [PuI₆ octahedron, angles 85 to 95°]", "I1": "1 Pu at 3.11 Å, 2 In at 3.50 and 3.58 Å and 1 K at 3.56 Å", "I2": "1 Pu at 3.14 Å, 2 In at 3.44 and 3.48 Å and 1 K at 3.47 Å"}, "lowest_mixture_of_other_formulas": [{"formula": "InI", "space_group": "Cmcm", "share_of_atoms": 0.4, "formation_energy_eV_per_atom": -0.543, "structure_is_from": "the Materials Project"}, {"formula": "K2PuI5", "space_group": "Pnma", "share_of_atoms": 0.4, "formation_energy_eV_per_atom": -1.615, "structure_is_by_analogy": true}, {"formula": "PuI3", "space_group": "R-3", "share_of_atoms": 0.2, "formation_energy_eV_per_atom": -1.49, "structure_is_from": "Alexandria"}], "energy_above_that_mixture_meV_per_atom": 29}, "notes_on_the_results": {"notes": ["Another state ties with parallel spins, which are shown by convention.", "Through its 6 I, In1 shares edges with 3 Pu, and corners with 6 In (In–I–In 118 to 134°). Through its 6 I, In2 shares a face with 1 Pu, and corners with 6 In (In–I–In 118 to 134°) and 3 Pu. Through its 6 I, Pu shares a face with 1 In, edges with 3 In, and corners with 3 In. That count leaves out K.", "The magnetic order is undecided, since the lowest states are too close to rank with confidence. The spins lie 8.6 Å or more apart and hardly couple, so they would be paramagnetic at all but the lowest temperatures.", "An order of the f orbitals shifts atoms by up to 0.03 Å, which is averaged out in the structure that is given.", "Occupations of the f shells' natural orbitals, out of 1 for each spin, with U = 1 eV on Pu: Pu, majority 1.00 × 4, 0.99, 0.09 × 2 and minority 0.04 × 2, 0.03, 0.01 × 3, 0.00. These 5f orbitals are found without spin–orbit coupling, which would mix them, so the real states are combinations of them.", "The electrons with a U may settle in several states, and this is the lowest that a search found in this cell. The orbitals with a U have less symmetry than the starting structure, and the atoms were free to follow.", "The band gap is indirect, from Γ to the zone-boundary point k = (0.5, 0, 0.5). Both edges of the gap belong to the majority spin. The least direct gap within one spin lies at Γ. Here k is in the reciprocal axes of the conventional cell."]}, "run_times": {"relaxation_and_ground_state": ["The learned potential PET-OMat, first guess at the structure, which DFT may not use (10 atoms): 14 s on 4 vCPUs (Intel Xeon).", "r²SCAN+U single point, 11 runs (10 atoms, spin-polarised): from 68 s (25 k-points) to 31 min (3×3×3 k-mesh) on 4 vCPUs (Intel Xeon), summing to 60 min.", "r²SCAN+U single point, 7 runs (20 atoms, 12 k-points, spin-polarised, light settings): 17 to 50 s each on 16 vCPUs, summing to 4.3 min.", "r²SCAN+U search for the lowest filling of the orbitals, 3 runs (10 atoms, spin-polarised, light settings): from 44 s to 7.3 min (both of those: 8 k-points) on 4 vCPUs (Intel Xeon), summing to 12 min.", "r²SCAN+U relaxation, 6 runs (spin-polarised): from 5.3 min (10 atoms, 3×3×3 k-mesh, 3 steps) to 28 min (20 atoms, 45 k-points, 2 steps) on 16 vCPUs (Intel Xeon), summing to 71 min.", "r²SCAN+U single point with band energies, 3 runs (10 atoms, spin-polarised): from 62 s (3×3×3 k-mesh, bands at 14 k-points) to 4.7 min (90 k-points, bands at 121 k-points) on 16 vCPUs (Intel Xeon), summing to 8.1 min.", "r²SCAN+U+SOC single point with band energies (10 atoms, 3×3×3 k-mesh, bands at 14 k-points): 6.2 min on 16 vCPUs (Intel Xeon).", "r²SCAN+U+SOC single point with band energies (10 atoms, 3×3×3 k-mesh, with a search for the band edges over many further k-points): 11 min on 32 vCPUs (AMD EPYC).", "Together these used 34 vCPU-hours."]}}